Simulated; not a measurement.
{"formula": "TiRu4Al3", "space_group": "I4/mmm", "property": "surface energy and work function", "of": {"face": "(1 0 0)", "termination": "TiRu4Al3, with TiRu4Al3 at 2.13 Å beneath it as cut"}, "method": {"name": "r²SCAN on a slab", "program": "dft", "known_error": "In our r²SCAN tests, work functions were 0.2 eV too low on average and up to 0.7 (37 faces of 16 crystals), and five elements' mean surface energies within 21% of measurement; compounds' are untested."}, "notes": ["The surface stress is rough: in our test on one face of a metal, it went from 0.8 to 1.9 N/m with the mesh and the thickness.", "The slab is bare and stoichiometric. A learned potential (PET-OMat) chose its cut and starting positions, from which r²SCAN relaxed it. A reconstruction may have been missed, and no other thickness was tried."], "structure": {"cell": {"a": 4.256, "c": 11.974}, "sites": [["Ti", "2a", 0, 0, 0], ["Ru", "8g", 0, 0.5, 0.1275], ["Al", "2b", 0, 0, 0.5], ["Al", "4e", 0, 0, 0.2505]], "relaxed_in": "r²SCAN", "starting_structure": "a calculated one from the Alexandria database", "slab": {"atoms": 40, "thickness_A": 10.6, "surface_cell": {"a": 4.26, "b": 11.97, "gamma": 90.0}}}, "values": {"surface_energy_J_per_m2": 2.53, "work_function_eV": 4.73, "tensile_surface_stress_averaged_over_directions_N_per_m": 3.1, "outer_atoms_move_out_from_slab_middle_A": {"Al": -0.03, "Ru": -0.03, "Ti": -0.11}}, "ground_state": {"method": "r²SCAN", "program": "dft", "energy_above_hull_meV_per_atom": 0, "magnetic_order": "none"}, "notes_on_the_results": {"notes": ["The cut breaks 23.5 Ru–Al (2.58 to 2.62 Å), 15.7 Ru–Ru (3.01 Å), 7.8 Al–Al (3.01 Å), 7.8 Ti–Al (3.01 Å) and 7.8 Ti–Ru (2.62 Å) bonds per nm², for the two new faces together."]}, "run_times": {"this_property": ["The learned potential PET-OMat, first guess at the structure, which DFT may not use (8 atoms): 11 s on 4 vCPUs (AMD EPYC).", "The learned potential PET-OMat, screening and relaxations of candidate slabs, 4 runs (at most 112 atoms): from 27 s (1 face) to 2.3 min (14 faces) on 16 vCPUs, summing to 4.1 min.", "r²SCAN relaxation in a fixed cell (40 atoms, 36 k-points, cell with vacuum, 5 steps): 87 s on 4 vCPUs (Intel Xeon 6975P-C).", "r²SCAN relaxation in a fixed cell, 4 runs (cell with vacuum): from 19 s (24 atoms, 81 k-points, 4 steps) to 1.7 min (48 atoms, 30 k-points, 6 steps) on 16 vCPUs (AMD EPYC), summing to 3.5 min.", "r²SCAN single point, 9 runs: from 18 s (24 atoms, 169 k-points, cell with vacuum) to 2.3 min (48 atoms, 63 k-points, cell with vacuum) on 16 vCPUs, summing to 6.6 min.", "r²SCAN single point (8 atoms, 1,859 k-points): 45 s on 4 vCPUs (Intel Xeon).", "Together these used 4.0 vCPU-hours.", "These runs were for 5 cuts of its faces together."]}}